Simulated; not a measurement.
{"series": "Ions by the loss of I from CBr2IX, in the gas", "what_changes": "the ligand X", "about": "These values are gathered from the members' own records, and the series may have further members that aren't given here. A pair of members is compared in the methods that have both. The methods disagree on it if two put it in opposite orders, each by more than any stated margin, and it's otherwise too close to tell if one is within that margin. Signs are counted likewise. A percentage is null where the mean size is within the margin. Agreement between methods doesn't show that they're right.", "quantities": [{"quantity": "the threshold at 0 K of dissociative attachment, with the electron on what is lost, in eV", "methods_and_checks": ["A threshold is the least energy that an electron has to bring for the parts at rest, with no barrier or resonance calculated, and a negative one means that the step gives out energy. Single points in PySCF, in a triple-zeta basis with diffuse functions (quadruple zeta for CCSD(T)), on ωB97X-D3(BJ) structures, with a shared spin–orbit shift and, unless the value is vertical, zero-point energy. A member may never have been made. Each ion has the lowest form that any start reached. Other isomers weren't searched for, and may lie lower. Thresholds of attachment aren't checked against measurements."], "members": [{"member": "e⁻ + CFBr2I → CFBr2 + I⁻ (X = F)", "ωB97M-V": -1.1, "PBE0-D3(BJ)": -1.18, "r²SCAN-D4": -1.31, "B2GP-PLYP-D3(BJ)": -1.07, "CCSD(T)": -1.09}, {"member": "e⁻ + CClBr2I → CClBr2 + I⁻ (X = Cl)", "ωB97M-V": -1.34, "PBE0-D3(BJ)": -1.42, "r²SCAN-D4": -1.57, "B2GP-PLYP-D3(BJ)": -1.25, "CCSD(T)": -1.3}], "agreement": {"margin": 0.05, "all methods": {"on_each_member's_sign": {"agree": 2, "disagree": 0}, "on_each_pair's_order": {"agree": 1, "disagree": 0}}, "PBE0-D3(BJ) against ωB97M-V": {"on_each_member's_sign": {"agree": 2, "disagree": 0}, "on_each_pair's_order": {"agree": 1, "disagree": 0}, "mean_difference": -0.08, "mean_absolute_difference_as_percent_of_the_mean_size": 6.6, "mean_absolute_difference_in_changes_between_members_as_percent_of_their_mean_size": 0.0}, "r²SCAN-D4 against ωB97M-V": {"on_each_member's_sign": {"agree": 2, "disagree": 0}, "on_each_pair's_order": {"agree": 1, "disagree": 0}, "mean_difference": -0.22, "mean_absolute_difference_as_percent_of_the_mean_size": 18.0, "mean_absolute_difference_in_changes_between_members_as_percent_of_their_mean_size": 8.3}, "B2GP-PLYP-D3(BJ) against ωB97M-V": {"on_each_member's_sign": {"agree": 2, "disagree": 0}, "on_each_pair's_order": {"agree": 1, "disagree": 0}, "mean_difference": 0.06, "mean_absolute_difference_as_percent_of_the_mean_size": 4.9, "mean_absolute_difference_in_changes_between_members_as_percent_of_their_mean_size": 25.0}, "CCSD(T) against ωB97M-V": {"on_each_member's_sign": {"agree": 2, "disagree": 0}, "on_each_pair's_order": {"agree": 1, "disagree": 0}, "mean_difference": 0.025, "mean_absolute_difference_as_percent_of_the_mean_size": 2.0, "mean_absolute_difference_in_changes_between_members_as_percent_of_their_mean_size": 12.5}}}, {"quantity": "the threshold at 0 K of dissociative ionisation, in eV", "methods_and_checks": ["A threshold is the least energy that an electron has to bring for the parts at rest, with no barrier or resonance calculated, and a negative one means that the step gives out energy. Single points in PySCF, in a triple-zeta basis with diffuse functions (quadruple zeta for CCSD(T)), on ωB97X-D3(BJ) structures, with a shared spin–orbit shift and, unless the value is vertical, zero-point energy. A member may never have been made. Each ion has the lowest form that any start reached. Other isomers weren't searched for, and may lie lower. The check that follows covers only the members that are marked as within it. On 16 measured thresholds of dissociative ionisation (of halomethanes, three hydrides and three carbonyls), ωB97M-V is off by a mean of 0.25 eV (2.1%), which passes the limit of 3% that was set beforehand, as do its trends."], "members": [{"member": "e⁻ + CFBr2I → CFBr2⁺ + I + 2 e⁻ (X = F)", "note": "It's within the check.", "ωB97M-V": 9.75, "PBE0-D3(BJ)": 9.81, "r²SCAN-D4": 9.72, "B2GP-PLYP-D3(BJ)": 9.81, "CCSD(T)": 9.86}, {"member": "e⁻ + CClBr2I → CClBr2⁺ + I + 2 e⁻ (X = Cl)", "note": "It's within the check.", "ωB97M-V": 9.43, "PBE0-D3(BJ)": 9.45, "r²SCAN-D4": 9.3, "B2GP-PLYP-D3(BJ)": 9.48, "CCSD(T)": 9.54}], "agreement": {"margin": 0.05, "all methods": {"on_each_member's_sign": {"agree": 2, "disagree": 0}, "on_each_pair's_order": {"agree": 1, "disagree": 0}}, "PBE0-D3(BJ) against ωB97M-V": {"on_each_member's_sign": {"agree": 2, "disagree": 0}, "on_each_pair's_order": {"agree": 1, "disagree": 0}, "mean_difference": 0.04, "mean_absolute_difference_as_percent_of_the_mean_size": 0.4, "mean_absolute_difference_in_changes_between_members_as_percent_of_their_mean_size": 12.5}, "r²SCAN-D4 against ωB97M-V": {"on_each_member's_sign": {"agree": 2, "disagree": 0}, "on_each_pair's_order": {"agree": 1, "disagree": 0}, "mean_difference": -0.08, "mean_absolute_difference_as_percent_of_the_mean_size": 0.8, "mean_absolute_difference_in_changes_between_members_as_percent_of_their_mean_size": 31.2}, "B2GP-PLYP-D3(BJ) against ωB97M-V": {"on_each_member's_sign": {"agree": 2, "disagree": 0}, "on_each_pair's_order": {"agree": 1, "disagree": 0}, "mean_difference": 0.055, "mean_absolute_difference_as_percent_of_the_mean_size": 0.6, "mean_absolute_difference_in_changes_between_members_as_percent_of_their_mean_size": 3.1}, "CCSD(T) against ωB97M-V": {"on_each_member's_sign": {"agree": 2, "disagree": 0}, "on_each_pair's_order": {"agree": 1, "disagree": 0}, "mean_difference": 0.11, "mean_absolute_difference_as_percent_of_the_mean_size": 1.1, "mean_absolute_difference_in_changes_between_members_as_percent_of_their_mean_size": 0.0}}}, {"quantity": "the threshold at 0 K of dissociative attachment, with the electron on what remains, in eV", "methods_and_checks": ["A threshold is the least energy that an electron has to bring for the parts at rest, with no barrier or resonance calculated, and a negative one means that the step gives out energy. Single points in PySCF, in a triple-zeta basis with diffuse functions (quadruple zeta for CCSD(T)), on ωB97X-D3(BJ) structures, with a shared spin–orbit shift and, unless the value is vertical, zero-point energy. A member may never have been made. Each ion has the lowest form that any start reached. Other isomers weren't searched for, and may lie lower. Thresholds of attachment aren't checked against measurements."], "members": [{"member": "e⁻ + CFBr2I → CFBr2⁻ + I (X = F)", "ωB97M-V": -0.52, "PBE0-D3(BJ)": -0.39, "r²SCAN-D4": -0.59, "B2GP-PLYP-D3(BJ)": -0.41, "CCSD(T)": -0.53}, {"member": "e⁻ + CClBr2I → CClBr2⁻ + I (X = Cl)", "ωB97M-V": -0.61, "PBE0-D3(BJ)": -0.51, "r²SCAN-D4": -0.73, "B2GP-PLYP-D3(BJ)": -0.5, "CCSD(T)": -0.65}], "agreement": {"margin": 0.05, "all methods": {"on_each_member's_sign": {"agree": 2, "disagree": 0}, "on_each_pair's_order": {"agree": 1, "disagree": 0}}, "PBE0-D3(BJ) against ωB97M-V": {"on_each_member's_sign": {"agree": 2, "disagree": 0}, "on_each_pair's_order": {"agree": 1, "disagree": 0}, "mean_difference": 0.115, "mean_absolute_difference_as_percent_of_the_mean_size": 20.4, "mean_absolute_difference_in_changes_between_members_as_percent_of_their_mean_size": 33.3}, "r²SCAN-D4 against ωB97M-V": {"on_each_member's_sign": {"agree": 2, "disagree": 0}, "on_each_pair's_order": {"agree": 1, "disagree": 0}, "mean_difference": -0.095, "mean_absolute_difference_as_percent_of_the_mean_size": 16.8, "mean_absolute_difference_in_changes_between_members_as_percent_of_their_mean_size": 55.6}, "B2GP-PLYP-D3(BJ) against ωB97M-V": {"on_each_member's_sign": {"agree": 2, "disagree": 0}, "on_each_pair's_order": {"agree": 1, "disagree": 0}, "mean_difference": 0.11, "mean_absolute_difference_as_percent_of_the_mean_size": 19.5, "mean_absolute_difference_in_changes_between_members_as_percent_of_their_mean_size": 0.0}, "CCSD(T) against ωB97M-V": {"on_each_member's_sign": {"agree": 2, "disagree": 0}, "on_each_pair's_order": {"agree": 1, "disagree": 0}, "mean_difference": -0.025, "mean_absolute_difference_as_percent_of_the_mean_size": 4.4, "mean_absolute_difference_in_changes_between_members_as_percent_of_their_mean_size": 33.3}}}]}